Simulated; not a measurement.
{"formula": "KCaCo2Cl8", "space_group": "P-1", "property": "band gap", "method": {"name": "HSE06, without phonons or spin–orbit coupling", "program": "dft", "known_error": "In our tests on 44 magnetic insulators of 3d metals, HSE06 missed the measured gap, mostly an edge of absorption, by 0.7 eV on average, and was usually too wide."}, "notes": ["The least direct gap is taken within one spin.", "HSE06 can hold up moments and open a false gap in a compound that is really a metal, as many with one d electron or a mixed valence are.", "Coordinates of k are in the reciprocal axes of the conventional cell.", "The remaining notes are on the crystal's structure and ground state.", "r²SCAN+U+rVV10 can choose the wrong magnetic order, or give one to a crystal that really has none.", "With a U, an order of the d orbitals can distort a crystal far more than it really does."], "caution": "The crystal's structure or ground state is in some doubt; see the notes after the results.", "structure": {"cell": {"a": 6.276, "b": 6.411, "c": 9.452, "alpha": 92.19, "beta": 106.15, "gamma": 119.2}, "sites": [["K", "1a", 0, 0, 0], ["Ca", "1g", 0, 0.5, 0.5], ["Co", "2i", 0.4917, 0.2446, 0.7557], ["Cl", "2i", 0.1039, 0.2117, 0.6808], ["Cl", "2i", 0.2221, 0.4241, 0.3074], ["Cl", "2i", 0.3691, 0.7094, 0.9975], ["Cl", "2i", 0.4622, 0.899, 0.6672]], "relaxed_in": "r²SCAN+U+rVV10 (U = 2.3 eV on Co)", "starting_structure": "a calculated one from the Alexandria database"}, "values": {"band_gap_eV": 0.38, "gap_type": "indirect", "valence_top_at": "zone-boundary point k = (0, 0.5, 0)", "conduction_bottom_at": "zone-boundary point k = (0.5, 0, 0)", "least_direct_gap_eV": 0.43, "least_direct_gap_at": "zone-boundary point k = (0, 0, 0.5)", "sizes_of_the_largest_moments_within_atomic_spheres_μB": {"Co": 2.72, "Cl": 0.22}}, "ground_state": {"method": "r²SCAN+U+rVV10", "program": "dft", "energy_above_hull_meV_per_atom": 98, "band_gap_eV": 0.14, "magnetic_order": "ferromagnetic", "kind_of_order_is_decided_in_this_method": false}, "notes_on_the_results": {"notes": ["Both edges belong to the minority spin.", "The remaining notes are on the crystal's structure and ground state.", "The crystal's relaxation began in space group R-3 with 12 atoms in the primitive cell, and didn't keep that symmetry.", "The magnetic order is undecided, since the lowest states are too close to rank with confidence."]}, "run_times": {"this_property": ["HSE06 single point, 2 runs (12 atoms, 32 k-points, spin-polarised): 93 to 97 s each on 16 vCPUs (Intel Xeon).", "PBEsol+U single point, 2 runs (12 atoms, 12 k-points, spin-polarised): 13 to 17 s each on 4 vCPUs (Intel Xeon).", "PBEsol+U search for the lowest filling of the orbitals (12 atoms, 12 k-points, spin-polarised, light settings): 2.0 min on 4 vCPUs (Intel Xeon).", "HSE06 single point with band energies (12 atoms, 32 k-points, bands at 7 k-points, spin-polarised): 76 s on 16 vCPUs (Intel Xeon).", "Together these used 81 vCPU-minutes."]}}